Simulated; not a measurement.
{"formula": "YMgIr", "space_group": "Pnma", "property": "plasma frequency and Fermi velocity", "method": {"name": "r²SCAN", "program": "The DFT code and BoltzTraP2 26.3.1", "known_error": "In our tests on 28 metals, its plasma frequencies missed the measured ones by 13% in the median and were mostly too high, most of all in the magnets Fe and FeSn, at 1.7 and 2.6 times the measured."}, "notes": ["BoltzTraP2 interpolated the bands from 385 irreducible k-points. The sums over the Fermi surface are at 300 K, without spin–orbit coupling. The plasma frequency is Drude's, unscreened. All electrons are taken to have one mean free path λ, which isn't calculated. Correlations that make electrons heavier are left out."], "values": {"plasma_frequency_eV": 3.58, "rms_fermi_velocity_1e5_m_per_s": 4.97, "resistivity_times_mean_free_path_1e-16_ohm_m2": 21.1, "lowest_plasma_frequency_eV": 3.41, "highest_plasma_frequency_eV": 3.84, "resistivity_times_mean_free_path_along_best_axis_1e-16_ohm_m2": 16.5, "resistivity_times_mean_free_path_along_worst_axis_1e-16_ohm_m2": 24.7}, "structure": {"cell": {"a": 7.05, "b": 4.108, "c": 8.47}, "sites": [["Y", "4c", 0.0375, 0.25, 0.1743], ["Mg", "4c", 0.1353, 0.25, 0.5581], ["Ir", "4c", 0.2529, 0.25, 0.8701]], "relaxed_in": "r²SCAN", "starting_structure": "a calculated one from the Open Quantum Materials Database"}, "ground_state": {"method": "r²SCAN", "program": "dft", "energy_above_hull_meV_per_atom": 0, "magnetic_order": "none"}, "notes_on_the_results": {"notes": ["The plasma frequency is 3.84 eV along b, 3.48 along a and 3.41 along c, with a root mean square of 3.58. On their own k-mesh, these sums have 0.41 states per eV and atom at the Fermi level.", "The resistivity times λ is 16.5 × 10⁻¹⁶ Ω m² along b, 24.4 along c and 24.7 along a, with a harmonic mean of 21.1."]}, "run_times": {"this_property": ["r²SCAN single point with band energies, 5 runs (12 atoms, 200 k-points): from 11 s (bands at 69 k-points) to 20 s (bands at 320 k-points) on 16 vCPUs (AMD EPYC), summing to 77 s.", "BoltzTraP2, band interpolation and Boltzmann transport, 3 runs (12 atoms, 6 bands): from 4 s (69 irreducible k-points) to 5 s (385 irreducible k-points) on 4 vCPUs (AMD EPYC), summing to 13 s.", "Together these used 21 vCPU-minutes."]}}